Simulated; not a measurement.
{"formula": "BaSn2", "space_group": "P-3m1", "property": "phonon-limited electrical resistivity", "method": {"name": "An attempt at harmonic phonons and their coupling to the electrons by linear response in r²SCAN, without spin–orbit coupling", "program": "dft", "known_error": "In our tests it gave 0.35 to 1.6 times the measured resistivities of 37 compounds, and typically 0.85 times."}, "caution": "The crystal's structure or ground state is in some doubt; see the notes after the results.", "values": {"resistivity_300K_microohm_cm": null}, "structure": {"cell": {"a": 4.705, "c": 5.623}, "sites": [["Ba", "1a", 0, 0, 0], ["Sn", "2d", "1/3", "2/3", 0.3972]], "relaxed_in": "r²SCAN", "starting_structure": "a measured one from the Crystallography Open Database"}, "ground_state": {"method": "r²SCAN", "program": "dft", "energy_above_hull_meV_per_atom": 0, "magnetic_order": "none"}, "notes_on_the_results": {"notes": ["No value is given. On its mesh of k-points, and without spin–orbit coupling, r²SCAN gives it a gap of about 0.1 eV, so the linear response wasn't started. The crystal may be a semiconductor, or a semimetal whose small pockets that mesh misses.", "The remaining notes are on the crystal's structure and ground state.", "The ground state's bands, in r²SCAN, touch or overlap only slightly, and that functional can close a real gap."]}, "run_times": {"this_property": ["r²SCAN single point (3 atoms, 100 k-points): 6 s on 4 vCPUs (AMD EPYC).", "r²SCAN relaxation, 2 runs (3 atoms): 12 s (180 k-points, 5 steps) and 12 s (448 k-points, 4 steps) on 4 vCPUs (AMD EPYC).", "Together these used 2.0 vCPU-minutes."]}}